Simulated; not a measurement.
{"formula": "Sb2Se3", "space_group": "Pnma", "property": "a dopant's or impurity's charge states, levels and formation energy", "of": {"defect": "Be on Sb's site", "site": ["Sb", "4c", 0.0304, 0.25, 0.171]}, "series": ["Guests on Sb's site in Sb2Se3 (Pnma)", "Be on Sb's site in different crystals"], "results": {"r²SCAN+rVV10": {"method": {"name": "r²SCAN+rVV10 supercell at one k-point, searched from several starting structures in PBEsol, corrected for its size, and set against HSE06's band edges, with the energies of the states that are stable or nearly so from a larger supercell of 120 atoms at four k-points", "program": "VASP 6.6.1 for the supercells and the alignment of the band edges, and our DFT code for the host's permittivities, gap in HSE06 and competing phases, with our own scripts for the search, the relaxations and the size correction", "known_error": "As it's run here, 23 levels of single acceptors were 0.20 eV from measured ones on average, or 48% of their mean depth, and mostly too deep. It gave no value for 1 more, which may be the harder ones. The tests of the method as it's run here weren't blind: the calculation, and our rules for which values count, were refined after results on those cases had been seen, though nothing was fitted to them. With earlier builds and no larger supercell, a blind test missed our pass mark on 15 acceptors, whose depths were 0.20 eV from measured ones on average (75% of the mean depth), and mostly too large. Formation energies were checked only for 8 interstitial 3d metals in Si, and were 0.43 eV (16%) from measured ones on average, and mostly too low.", "formation_energies": "They are VASP's, all raised by 0.02 eV, which is our DFT code's difference from it on single points at a charge of −1, each with its own elements. That is because VASP's PAW files here are lighter."}, "values": {"host_band_gap_in_HSE06_eV": 1.41, "stable_charges": [1, -1], "transition_levels": [{"charges": "+1/-1", "above_valence_band_eV": 0.48, "below_conduction_band_eV": 0.94}], "formation_energy_with_fermi_level_at_valence_band_top_eV": {"+1": 0.69, "-1": 1.64}, "formation_energy_with_fermi_level_in_mid_gap_eV": 0.93, "growth_for_these_energies": {"favours_the_defect": "most", "chemical_potentials_from_elements_at_0_K_eV": {"Be": -1.88, "Sb": -0.71}, "in_equilibrium_with": ["solid SbSe₂ (structure by analogy)", "solid BeSe from the Materials Project"]}}, "bader_charges": {"method": "Bader's partition of r²SCAN+rVV10's density in our DFT code, on VASP's structures and spins, in units of e. They are usually much smaller than formal charges.", "by_the_cell's_charge": {"+1": {"guest": 1.63, "atom_that_it_replaces": 1.01, "nearest_neighbours": [{"element": "Se", "count": 4, "mean_charge": -0.82, "in_the_perfect_crystal": -0.68}]}, "−1": {"guest": 1.63, "atom_that_it_replaces": 1.01, "nearest_neighbours": [{"element": "Se", "count": 3, "mean_charge": -1.04, "in_the_perfect_crystal": -0.67}]}}}, "second_code": {"method": "Our DFT code repeated the stable states in r²SCAN+rVV10 as single points on VASP's structures and spins, with its own PAW files and its own energies of the elements. It then searched each for a lower electronic state, with the spin free and the atoms held. The structures, the band edges, any change in a larger supercell and any hydrogen-like estimate are taken from the first calculation, so those aren't checked.", "levels_above_valence_band": {"(+1/−1)": {"VASP_eV": 0.48, "dft_eV": 0.49, "difference_as_percent_of_the_gap": 0.8}}, "formation_energy_from_the_elements_in_mid_gap": {"VASP_eV": -0.25, "dft_eV": -0.23, "difference_as_percent": 6.5}, "search_by_charge": {"+1": "It found no state more than 0.05 eV lower.", "−1": "It found no state more than 0.05 eV lower."}}, "g0w0": {"method": "Our DFT code ran G₀W₀ from r²SCAN, without spin–orbit coupling, on the host's own cell, with a k-mesh of 4×2×2, and on the defect's closed shells, with the supercell's 60 sites and one k-point. A closed shell's quasiparticle gives the level with the atoms held, and our own code corrects that for the cell's size, taking its charge as a point. VASP's energy of the relaxation that follows is added where an electron leaves, and subtracted where one arrives. A level that takes several electrons at once is the mean of its steps. These levels weren't converged in the cell's size or checked against measurements, and a d or f level can depend strongly on the functional from which G₀W₀ starts.", "host's_gap_eV": 1.41, "levels": {"(+1/−1)": {"r²SCAN+rVV10's_level_as_percent_of_HSE06's_gap": 34, "no_value_in_G₀W₀": "Some of the charge went to a band."}}}}, "HSE06": {"method": {"name": "HSE06 supercell at one k-point, with the atoms relaxed from where r²SCAN+rVV10 left them after a search in PBEsol, and corrected for its size, with r²SCAN+rVV10's changes of energy in a larger supercell of 120 atoms at four k-points", "program": "Our DFT code, after the semilocal runs in VASP 6.6.1, with our own scripts for the search, the relaxations and the size correction", "known_error": "As it's run here, 22 levels of single acceptors were 0.12 eV from measured ones on average, or 29% of their mean depth. It gave no value for 2 more, which may be the harder ones. The tests of the method as it's run here weren't blind: the calculation, and our rules for which values count, were refined after results on those cases had been seen, though nothing was fitted to them."}, "values": {"host_band_gap_eV": 1.44, "stable_charges": [1, -1], "transition_levels": [{"charges": "+1/-1", "above_valence_band_eV": 0.58, "below_conduction_band_eV": 0.86}]}}, "DD-RSH-CAM": {"method": {"name": "DD-RSH-CAM supercell at one k-point, with the atoms relaxed from where r²SCAN+rVV10 left them after a search in PBEsol, and corrected for its size, with r²SCAN+rVV10's changes of energy in a larger supercell of 120 atoms at four k-points", "program": "Our DFT code, after the semilocal runs in VASP 6.6.1, with our own scripts for the search, the relaxations and the size correction", "known_error": "As it's run here, 20 levels of single acceptors were 0.53 eV from measured ones on average, or 122% of their mean depth, and mostly too deep. We count that as a miss. It gave no value for 4 more, which may be the harder ones. The tests of the method as it's run here weren't blind: the calculation, and our rules for which values count, were refined after results on those cases had been seen, though nothing was fitted to them."}, "values": {"host_band_gap_eV": 1.37, "stable_charges": [1, -1], "transition_levels": [{"charges": "+1/-1", "above_valence_band_eV": 0.52, "below_conduction_band_eV": 0.85}]}}}, "agreement": "The functionals r²SCAN+rVV10, HSE06 and DD-RSH-CAM agree that this defect can turn positive (a donor level) or negative (an acceptor level), and that it is stable at a charge of +1 and −1. A level counts here however deep it is, and needn't dope the crystal. The one level that can be compared is (+1/−1): r²SCAN+rVV10, HSE06 and DD-RSH-CAM put it 34%, 40% and 38% of the way up their gaps, and differ by 6% of the gap. These results aren't independent: the hybrids start from r²SCAN+rVV10's structures and spins, or from each other's, and try no other charge, and r²SCAN+rVV10 takes HSE06's band edges.", "formation_energy_from_the_elements_in_mid_gap": {"about": "The guest comes from its element at 0 K, and any atom that it replaces returns to its own, so no compound limits their chemical potentials. The Fermi level is in the middle of HSE06's gap, and each method has its own lowest charge there. The elements have r²SCAN's structures and magnetic orders in each method, but for weak moments and moves worth under 0.05 eV, and any change that r²SCAN found in a larger supercell is added in each. Unless it's noted otherwise, the r²SCAN and rev-vdW-DF2 values are VASP's, shifted by our DFT code's difference from it on single points in r²SCAN. The HSE06 value comes from the same code and supercells as its levels, with no dispersion forces. The rev-vdW-DF2 value comes from single points in VASP on r²SCAN's structures and spins, at each charge within 0.5 eV of the lowest in r²SCAN. HSE06's and rev-vdW-DF2's formation energies haven't been checked against measurements.", "r²SCAN+rVV10": {"program": "VASP, shifted towards our DFT code", "charge": -1, "energy_eV": -0.23}, "HSE06": {"program": "our DFT code", "charge": -1, "energy_eV": -0.33, "by_charge_with_fermi_level_at_valence_band_top_eV": {"+1": -0.77, "−1": 0.39}}, "rev-vdW-DF2": {"program": "VASP, shifted towards our DFT code", "charge": -1, "energy_eV": -0.03}, "agreement": {"on_the_sign": "too near zero to tell", "spread_eV": 0.3, "spread_as_percent_of_the_mean_size": 153}}, "explaining_quantities": {"about": "These are for the first supercell, and the charges that came out stable, except those whose energy is only an estimate. Each functional relaxes from the last one's structure, and stops once it's predicted to gain under 8 meV more (16 in r²SCAN, after its first step), so distances may be a few hundredths of an Å off its own minimum, or still the last one's. One k-point can split bonds that should be equal, by as much as 6% for a soft centre in a narrow gap, and so a splitting of that size doesn't show a real distortion. A guest's move off its site may be false too. Orbitals are Kohn–Sham ones at the supercell's one k-point, which misses the band edges, and count from that functional's own valence-band top with no correction for the cell's charge, so they aren't transition levels. The nearest atoms needn't all be bonded.", "host_band_edges_on_r²SCAN+rVV10's_structure_with_the_mean_potentials_aligned": {"r²SCAN+rVV10": {"valence_band_top_eV": 0.0, "conduction_band_bottom_eV": 1.09}, "HSE06": {"valence_band_top_eV": -0.21, "conduction_band_bottom_eV": 1.21}}, "host_static_permittivity_in_r²SCAN_principal_values": [12.8, 101.4, 108.6], "r²SCAN+rVV10": {"moments_and_shares": "within VASP's atomic spheres", "nearest_atoms_of_the_replaced_atom_Å": {"Se": [2.67, 2.68, 2.69, 3.2, 3.22, 3.25]}, "by_charge": {"+1": {"nearest_atoms_Å": {"Se": [2.21, 2.21, 2.27, 2.31], "Sb": [3.27, 3.48]}, "guest_off_its_site_Å": 0.84, "largest_move_of_a_host_atom_Å": 1.44, "the_cell's_moment_μB": 0, "highest_filled_orbital": {"eV": -0.11, "percent_on_the_guest": 0}, "lowest_empty_orbital": {"eV": 1.25, "percent_on_the_guest": 0}}, "-1": {"nearest_atoms_Å": {"Se": [2.14, 2.17, 2.17, 3.9, 3.9], "Sb": [3.47]}, "guest_off_its_site_Å": 1.21, "largest_move_of_a_host_atom_Å": 0.13, "the_cell's_moment_μB": 0, "highest_filled_orbital": {"eV": -0.09, "percent_on_the_guest": 0}, "lowest_empty_orbital": {"eV": 1.4, "percent_on_the_guest": 0}}}}, "HSE06": {"moments_and_shares": "Hirshfeld's and Voronoi's, in our DFT code", "nearest_atoms_of_the_replaced_atom_Å": {"Se": [2.64, 2.66, 2.67, 3.21, 3.25, 3.26]}, "by_charge": {"+1": {"nearest_atoms_Å": {"Se": [2.2, 2.23, 2.27, 2.27], "Sb": [3.27, 3.46]}, "guest_off_its_site_Å": 0.8, "largest_move_of_a_host_atom_Å": 1.53, "the_cell's_moment_μB": 0, "highest_filled_orbital": {"eV": -0.1, "percent_on_the_guest": 0}, "lowest_empty_orbital": {"eV": 1.73, "percent_on_the_guest": 1}}, "-1": {"nearest_atoms_Å": {"Se": [2.14, 2.17, 2.17, 3.91, 3.94], "Sb": [3.49]}, "guest_off_its_site_Å": 1.19, "largest_move_of_a_host_atom_Å": 0.14, "the_cell's_moment_μB": 0, "highest_filled_orbital": {"eV": -0.1, "percent_on_the_guest": 1}, "lowest_empty_orbital": {"eV": 1.81, "percent_on_the_guest": 0}}}}, "DD-RSH-CAM": {"moments_and_shares": "Hirshfeld's and Voronoi's, in our DFT code", "nearest_atoms_of_the_replaced_atom_Å": {"Se": [2.66, 2.67, 2.68, 3.21, 3.25, 3.25]}, "by_charge": {"+1": {"nearest_atoms_Å": {"Se": [2.21, 2.21, 2.26, 2.29], "Sb": [3.27, 3.46]}, "guest_off_its_site_Å": 0.82, "largest_move_of_a_host_atom_Å": 1.49, "the_cell's_moment_μB": 0, "highest_filled_orbital": {"eV": -0.11, "percent_on_the_guest": 0}, "lowest_empty_orbital": {"eV": 1.64, "percent_on_the_guest": 1}}, "-1": {"nearest_atoms_Å": {"Se": [2.14, 2.17, 2.17, 3.92, 3.95], "Sb": [3.47]}, "guest_off_its_site_Å": 1.21, "largest_move_of_a_host_atom_Å": 0.13, "the_cell's_moment_μB": 0, "highest_filled_orbital": {"eV": -0.11, "percent_on_the_guest": 1}, "lowest_empty_orbital": {"eV": 1.72, "percent_on_the_guest": 0}}}}}, "structure": {"host": {"relaxed_in": "r²SCAN+rVV10", "relaxed_by": "our DFT code", "cell": {"a": 12.011, "b": 3.989, "c": 11.609}, "sites": [["Sb", "4c", 0.0304, 0.25, 0.171], ["Sb", "4c", 0.3552, 0.25, 0.9615], ["Se", "4c", 0.0531, 0.25, 0.6286], ["Se", "4c", 0.2104, 0.25, 0.3061], ["Se", "4c", 0.3721, 0.25, 0.5542]], "starting_structure": "a measured one from the Crystallography Open Database"}, "defect_in_r²SCAN+rVV10": {"supercell_vectors_Å": [[0.0, 0.0, -11.609], [0.0, -11.966, 0.0], [-12.011, 0.0, 0.0]], "the_16_nearest_atoms_from_the_guest_by_charge_Å": {"+1": [["Se", -0.43, 1.7, -1.34], ["Se", 1.74, 0.75, 1.13], ["Se", 0.68, -1.48, -1.58], ["Se", -1.32, -1.06, 1.57], ["Sb", 0.94, -1.32, 2.84], ["Sb", -0.64, -3.39, -0.42], ["Se", -2.09, 0.84, -2.82], ["Se", -1.57, 2.67, 2.13], ["Se", 1.65, -3.42, 1.14], ["Sb", 0.91, 2.59, 2.99], ["Se", -4.3, 0.63, -0.03], ["Sb", 3.36, 0.62, -2.69], ["Sb", -0.94, -1.34, -4.11], ["Sb", -0.79, 4.68, -0.09], ["Se", 4.49, -1.36, -0.77], ["Sb", -2.56, 0.63, 3.96]], "-1": [["Se", 1.03, 0.02, 1.88], ["Se", -0.05, 1.88, -1.08], ["Se", -0.05, -1.88, -1.09], ["Sb", 2.73, 0.03, -2.15], ["Se", -2.16, -1.93, 2.62], ["Se", -3.14, 0.05, -2.32], ["Se", -2.16, 2.01, 2.62], ["Sb", -1.13, -3.91, 0.31], ["Sb", -1.14, 3.91, 0.31], ["Sb", 0.23, -1.96, 3.65], ["Sb", 0.22, 2.0, 3.65], ["Se", 3.83, -1.95, -0.2], ["Se", 3.82, 2.04, -0.19], ["Se", 1.02, -3.93, 1.86], ["Se", 1.02, 3.98, 1.86], ["Sb", -1.91, -1.89, -3.64]]}}}, "notes": {"on all the methods": ["Charges from +1 to −1 were calculated, in a supercell of 60 atoms whose images lie 11.6 Å apart. There, at one mean-value k-point, away from Γ, VASP relaxed 78 defect structures with PBEsol, and then, with r²SCAN+rVV10, the best at each charge that the defect held. A relaxation stops, often at its first step in the second functional, once it is predicted to gain under 4 meV more in the first or 8 meV in the second (16 after its first step), and that gain is counted. One that runs out of steps may have up to 50 meV left. The size correction (after Kumagai and Oba) uses a static permittivity of 13 to 109 by axis. Of the structures in PBEsol, 36 began from random distortions on the reported site, at charges of +1, 0 and −1, and eight of these came to no usable end. Where PBEsol left other forms near the best there, the lowest few were relaxed in r²SCAN+rVV10 too. Last, three in PBEsol began from the best structure of a nearby charge. That stage found no clearly lower state that is counted. Each of two sites of Sb had its own search through the charges. The numbers here are for the site Sb1, on which the defect costs least in r²SCAN+rVV10, to within 0.05 eV, at a charge of +1.", "The levels on the other site are only for information, and are from r²SCAN+rVV10's energies in the first supercell, counted from HSE06's valence-band top. On Sb2 it costs 0.07 eV more in mid-gap, and has (+1/−1) at 0.47 eV.", "This Be has no valence electron left to give once the defect's charge is −1, so at +1 the further holes are on the host's atoms.", "Only the nearest neighbours are listed, so longer bonds may be left out.", "An element's sites are numbered in the order in which the structure lists them.", "Every value leaves out spin–orbit coupling, which in r²SCAN+rVV10 narrows the host's gap by 0.09 eV (8%).", "The host was relaxed with its symmetry kept. On a coarser k-mesh that both codes took, VASP's gap with the supercell's PAW files differs from our DFT code's in HSE06 by −0.030 eV (−2.1%), and in DD-RSH-CAM by −0.054 eV (−4.0%). The conduction-band bottom is set by our DFT code's gap, so depths below it from VASP's cells would change by as much against VASP's own.", "DD-RSH-CAM's share of exact exchange comes from the electronic permittivity in r²SCAN, and wasn't made self-consistent. Fitted to the screening in the random-phase approximation on r²SCAN's bands, its inverse range is 1.19 Å⁻¹.", "The search can still miss a lower structure. In 91 settled defects of a random sample, twelve further random starting structures at each charge that they held lowered the least energy at some Fermi level by over 0.1 eV in 11, in r²SCAN's first supercell. The median of those falls was 0.4 eV (17% of the gap), and the largest 1.9 eV. Counting unstable charges too, 27 of 424 states fell by over 0.1 eV. This record's values include no such further random structures.", "To scale any error here, 0.1 eV is 7.1% of this crystal's gap in HSE06. The tests and other runs of ours that the methods' notes cite mostly used earlier builds of the programs."], "on r²SCAN+rVV10": ["Aligned by the mean electrostatic potential, HSE06's valence-band top lies 0.21 eV below r²SCAN+rVV10's, and its conduction-band bottom 0.12 eV above r²SCAN+rVV10's, whose gap is 1.09 eV with the supercell's settings. Unless it is said below, a deep level stays put while those edges move, so its depth changes by that edge's shift.", "With r²SCAN+rVV10, VASP also relaxed the states that are stable or nearly so in a larger supercell, of 120 atoms whose images lie 16.7 Å apart, and corrected them likewise. That changed their energies by +0.06 eV at +1, +0.05 eV at 0 and −0.02 eV at −1. In that cell they and the perfect crystal were last relaxed with four k-points in place of one, which by itself changed their energies by up to 0.02 eV. The results include those changes, while the structures are the first cell's. Any other charge takes the change of the nearest one that was repeated. Counting from the valence-band top, the first cell alone gave (+1/−1) at 0.52 eV.", "The level (+1/−1) takes more than one electron at once (negative U), and there the charge 0 lies 0.47 eV higher by a hydrogen-like estimate.", "At a charge of −1, it has 3 Se at 2.14 to 2.17 Å, where Sb had 6 Se at 2.67 to 3.23 Å (of which 3 Se are now 3.90 to 3.94 Å away), and lies 1.2 Å off the site. At a charge of +1, it has 4 Se at 2.21 to 2.31 Å, where Sb had 6 Se at 2.67 to 3.23 Å (of which 2 Se are now 3.61 to 3.75 Å away), and lies 0.8 Å off the site, and one Se atom has moved 1.4 Å towards the defect's site, and two Se have formed a bond of 2.38 Å.", "The chemical potentials rest on energies at 0 K in r²SCAN+rVV10, by our DFT code, of the elements, the host and any competing phases, each relaxed within its symmetry and searched for lower magnetic states in small cells. Those phases were picked from lists of known and predicted crystals by earlier calculations and learned potentials' estimates, so one may have been missed. Unmeasured cells that seem to be only the host with a little of the guest weren't counted.", "The potentials depend on a compound of which our lists have no measured structure. If it isn't really so stable, the defect would usually cost less."], "on HSE06": ["Our DFT code then relaxed the perfect cell and three of the defect's structures in HSE06, on the same lattice but without dispersion forces. The perfect cell's atoms moved by up to 0.03 Å, which gained 0.14 eV, and the defect's structures were given the same moves beforehand. The valence-band top and the gap of 1.44 eV are HSE06's by our DFT code for the crystal's own cell, whose atoms were relaxed likewise, but on a k-mesh and with its symmetry kept. That widened the gap by 0.03 eV.", "At each structure's end our DFT code searched for a lower electronic state, with the net spin free. The atoms were held in that search, so it can miss a state that is lower only once they have moved. For the states that count it found none more than 0.03 eV lower.", "With r²SCAN+rVV10, VASP also relaxed the states that are stable or nearly so in a larger supercell, of 120 atoms whose images lie 16.7 Å apart, and corrected them likewise. That changed their energies by +0.06 eV at +1, +0.05 eV at 0 and −0.02 eV at −1. In that cell they and the perfect crystal were last relaxed with four k-points in place of one, which by itself changed their energies by up to 0.02 eV. HSE06 wasn't run in that cell, and its energies at those charges are given the same changes. Any other charge takes the change of the nearest one that was repeated.", "As the Fermi level rises through the gap, the defect's charge goes from +1 to −1. (+1/−1) lies 0.58 eV above the valence-band top and 0.86 eV below the conduction-band bottom. It takes more than one electron at once (negative U), and there the charge 0 lies 0.58 eV higher by a hydrogen-like estimate.", "Counting from the valence-band top, the study from r²SCAN+rVV10's energies, in HSE06's gap of 1.41 eV on r²SCAN's structure, has (+1/−1) at 0.48 eV.", "At a charge of −1, it has 3 Se at 2.14 to 2.17 Å, where Sb had 3 Se at 2.64 to 2.67 Å, and lies 1.2 Å off the site. At a charge of +1, it has 4 Se at 2.20 to 2.27 Å, where Sb had 3 Se at 2.64 to 2.67 Å, and lies 0.8 Å off the site, and one Se atom has moved 1.5 Å towards the defect's site, and two Se have formed a bond of 2.36 Å.", "The defect's own relaxation in HSE06 gained 0.10 eV at +1, 0.03 eV at 0 and 0.02 eV at −1."], "on DD-RSH-CAM": ["Our DFT code then relaxed the perfect cell and three of the defect's structures in DD-RSH-CAM, on the same lattice but without dispersion forces. The perfect cell's atoms moved by up to 0.03 Å, which gained 0.07 eV, and the defect's structures were given the same moves beforehand. The valence-band top and the gap of 1.37 eV are DD-RSH-CAM's by our DFT code for the crystal's own cell, whose atoms were relaxed likewise, but on a k-mesh and with its symmetry kept. That widened the gap by 0.02 eV. DD-RSH-CAM's share of exact exchange falls from 100% at short range to 7% at long range, which is the inverse of the crystal's electronic permittivity, and is half way between at 0.4 Å.", "At each structure's end our DFT code searched for a lower electronic state, with the net spin free. The atoms were held in that search, so it can miss a state that is lower only once they have moved. For the states that count it found none more than 0.03 eV lower.", "With r²SCAN+rVV10, VASP also relaxed the states that are stable or nearly so in a larger supercell, of 120 atoms whose images lie 16.7 Å apart, and corrected them likewise. That changed their energies by +0.06 eV at +1, +0.05 eV at 0 and −0.02 eV at −1. In that cell they and the perfect crystal were last relaxed with four k-points in place of one, which by itself changed their energies by up to 0.02 eV. DD-RSH-CAM wasn't run in that cell, and its energies at those charges are given the same changes. Any other charge takes the change of the nearest one that was repeated.", "As the Fermi level rises through the gap, the defect's charge goes from +1 to −1. (+1/−1) lies 0.52 eV above the valence-band top and 0.85 eV below the conduction-band bottom. It takes more than one electron at once (negative U), and there the charge 0 lies 0.52 eV higher by a hydrogen-like estimate.", "Counting from the valence-band top, the study from r²SCAN+rVV10's energies, in HSE06's gap of 1.4 eV, has (+1/−1) at 0.48 eV. That puts (+1/−1) 0.94 eV below HSE06's conduction-band bottom.", "At a charge of −1, it has 3 Se at 2.14 to 2.17 Å, where Sb had 5 Se at 2.65 to 3.23 Å (of which 2 Se are now 3.92 to 3.96 Å away), and lies 1.2 Å off the site. At a charge of +1, it has 4 Se at 2.21 to 2.29 Å, where Sb had 5 Se at 2.65 to 3.23 Å (of which 1 Se is now 3.74 Å away), and lies 0.8 Å off the site, and one Se atom has moved 1.5 Å towards the defect's site, and two Se have formed a bond of 2.35 Å.", "The defect's own relaxation in DD-RSH-CAM gained 0.06 eV at +1, 0.01 eV at 0 and 0.01 eV at −1."]}, "run_times": ["HSE06 single point, with a search for lower states, in our DFT code (60 atoms): 223 s on 8 vCPUs (AMD EPYC).", "HSE06 relaxation, with a search for lower states, in our DFT code, 4 runs (60 atoms): 258 to 731 s each on 8 vCPUs (AMD EPYC, Intel Xeon).", "HSE06 band edges of the host in our DFT code (20 atoms): 21 s on 16 vCPUs (AMD EPYC).", "HSE06 relaxation of the host's own cell in our DFT code (20 atoms): 90 s on 8 vCPUs (AMD EPYC).", "HSE06 band edges of the host in our DFT code (20 atoms): 42 s on 8 vCPUs (Intel Xeon).", "DD-RSH-CAM single point, with a search for lower states, in our DFT code (60 atoms): 271 s on 8 vCPUs (AMD EPYC).", "DD-RSH-CAM relaxation, with a search for lower states, in our DFT code, 4 runs (60 atoms): 269 to 1,366 s each on 8 vCPUs (AMD EPYC, Intel Xeon).", "DD-RSH-CAM band edges of the host in our DFT code (20 atoms): 33 s on 16 vCPUs (AMD EPYC).", "DD-RSH-CAM relaxation of the host's own cell in our DFT code (20 atoms): 147 s on 8 vCPUs (AMD EPYC).", "DD-RSH-CAM band edges of the host in our DFT code (20 atoms): 92 s on 8 vCPUs (AMD EPYC).", "HSE06 single point of a reference in our DFT code, 2 runs (2 atoms): 12 to 18 s each on 8 vCPUs (AMD EPYC).", "r²SCAN+rVV10 single point, with a search for lower states, in our DFT code, 3 runs (60 atoms): 104 to 256 s each on 8 vCPUs (Intel Xeon).", "r²SCAN+rVV10 single point of a reference in our DFT code, 2 runs (2 atoms): 4 to 10 s each on 8 vCPUs (AMD EPYC).", "G₀W₀ of the host in our DFT code (20 atoms): 87 s on 16 vCPUs (Intel Xeon).", "G₀W₀ of a doped supercell in our DFT code, 2 runs (60 atoms): 103 to 124 s each on 16 vCPUs (AMD EPYC)."]}